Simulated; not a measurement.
{"formula": "Ca3Zn4Si4", "space_group": "Immm", "property": "plasma frequency and Fermi velocity", "method": {"name": "r²SCAN", "program": "The DFT code and BoltzTraP2 26.3.1", "known_error": "In our tests on 28 metals, its plasma frequencies missed the measured ones by 13% in the median and were mostly too high, most of all in the magnets Fe and FeSn, at 1.7 and 2.6 times the measured."}, "notes": ["BoltzTraP2 interpolated the bands from 10774 irreducible k-points. The sums over the Fermi surface are at 300 K, without spin–orbit coupling. The plasma frequency is Drude's, unscreened. All electrons are taken to have one mean free path λ, which isn't calculated. Correlations that make electrons heavier are left out."], "structure": {"cell": {"a": 4.405, "b": 6.622, "c": 14.076}, "sites": [["Ca", "2a", 0, 0, 0], ["Ca", "4j", 0.5, 0, 0.3744], ["Zn", "8l", 0, 0.3068, 0.3337], ["Si", "4h", 0, 0.1796, 0.5], ["Si", "4i", 0, 0, 0.2188]], "relaxed_in": "r²SCAN", "starting_structure": "a calculated one from the Alexandria database"}, "values": {"plasma_frequency_eV": 2.49, "rms_fermi_velocity_1e5_m_per_s": 5.47, "resistivity_times_mean_free_path_1e-16_ohm_m2": 48.0, "lowest_plasma_frequency_eV": 1.25, "highest_plasma_frequency_eV": 3.58, "resistivity_times_mean_free_path_along_best_axis_1e-16_ohm_m2": 25.3, "resistivity_times_mean_free_path_along_worst_axis_1e-16_ohm_m2": 143}, "ground_state": {"method": "r²SCAN", "program": "dft", "energy_above_hull_meV_per_atom": 41, "magnetic_order": "none"}, "notes_on_the_results": {"notes": ["The plasma frequency is 3.58 eV along a, 2.05 along b and 1.25 along c, with a root mean square of 2.49. On their own k-mesh, these sums have 0.15 states per eV and atom at the Fermi level.", "The resistivity times λ is 25.3 × 10⁻¹⁶ Ω m² along a, 62.5 along b and 143 along c, with a harmonic mean of 48.0.", "The remaining notes are on the crystal's structure and ground state.", "Another structure of this formula, one from OQMD in space group Immm too but with its atoms arranged differently, lies 37 meV per atom below the crystal."]}, "run_times": {"this_property": ["r²SCAN single point with band energies, 16 runs (11 atoms, 240 k-points): from 10 s (bands at 188 k-points) to 93 s (bands at 2,155 k-points) on 16 vCPUs, summing to 8.7 min.", "BoltzTraP2, band interpolation and Boltzmann transport, 4 runs (11 atoms): from 4 s (5 bands, 77 irreducible k-points) to 8 s (6 bands, 1,178 irreducible k-points) on 4 vCPUs (AMD EPYC), summing to 21 s.", "BoltzTraP2, band interpolation and Boltzmann transport, 2 runs (11 atoms, 6 bands): 30 s (3,306 irreducible k-points) and 6.2 min (10,774 irreducible k-points) on 32 vCPUs.", "Together these used 5.9 vCPU-hours."]}}